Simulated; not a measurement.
{"formula": "Rh2Al9", "space_group": "P2_1/c", "property": "surface energy and work function", "of": {"face": "(0 0 1)", "terminations": ["Rh, with 2 Al at 0.52 Å beneath it as cut", "Al, with 3 Al at 0.34 Å beneath it as cut"]}, "method": {"name": "r²SCAN on a slab", "program": "dft", "known_error": "In our r²SCAN tests, work functions were 0.2 eV too low on average and up to 0.7 (37 faces of 16 crystals), and five elements' mean surface energies within 21% of measurement; compounds' are untested."}, "notes": ["The surface stress is rough: in our test on one face of a metal, it went from 0.8 to 1.9 N/m with the mesh and the thickness.", "The cut breaks 34.5 Al–Al (2.73 to 3.27 Å) and 12.3 Rh–Al (2.45 to 2.59 Å) bonds per nm², for the two new faces together.", "The slab's two sides differ, so its energy and stress are their means, and any pair of numbers is in the order of the terminations.", "The slab is bare and stoichiometric. A learned potential (PET-OMat) chose its cut and starting positions, from which r²SCAN relaxed it, with its middle held. A reconstruction may have been missed, and no other thickness was tried."], "structure": {"cell": {"a": 6.322, "b": 6.422, "c": 8.677, "beta": 95.13}, "sites": [["Rh", "4e", 0.2638, 0.1229, 0.8313], ["Al", "2a", 0, 0, 0], ["Al", "4e", 0.0966, 0.7121, 0.2264], ["Al", "4e", 0.2133, 0.1064, 0.5396], ["Al", "4e", 0.3883, 0.6956, 0.4965], ["Al", "4e", 0.4018, 0.0226, 0.2698]], "relaxed_in": "r²SCAN", "starting_structure": "a measured one from the Crystallography Open Database", "slab": {"atoms": 44, "thickness_A": 17.3, "surface_cell": {"a": 6.32, "b": 6.42, "gamma": 90.0}}}, "values": {"mean_surface_energy_J_per_m2": 1.53, "work_function_eV": [4.33, 4.03], "mean_tensile_surface_stress_averaged_over_directions_N_per_m": 0.6, "outer_atoms_move_out_from_slab_middle_A": [{"Rh": -0.1}, {"Al": -0.34}]}, "ground_state": {"method": "r²SCAN", "program": "dft", "energy_above_hull_meV_per_atom": 0, "magnetic_order": "none"}, "notes_on_the_results": {"notes": ["Another cut of this face gives 1.63 J/m², as the mean of its two sides."]}, "run_times": {"this_property": ["The learned potential PET-OMat, first guess at the structure, which DFT may not use (22 atoms): 12 s on 4 vCPUs (AMD EPYC).", "The learned potential PET-OMat, screening and relaxations of candidate slabs, 4 runs: from 83 s (at most 112 atoms, 1 face) to 4.2 min (at most 112 atoms, 12 faces) on 16 vCPUs (AMD EPYC), summing to 9.4 min.", "r²SCAN relaxation in a fixed cell, 4 runs (cell with vacuum): from 5.1 min (44 atoms, 30 k-points, 3 steps) to 46 min (88 atoms, 18 k-points, 11 steps) on 16 vCPUs, summing to 82 min.", "r²SCAN single point, 8 runs: from 21 s (22 atoms, 648 k-points) to 5.3 min (88 atoms, 45 k-points, cell with vacuum) on 16 vCPUs (AMD EPYC), summing to 13 min.", "Together these used 28 vCPU-hours.", "These runs were for 4 cuts of its faces together."]}}